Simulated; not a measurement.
{"formula": "HfZrCo2", "space_group": "P4/mmm", "property": "optical response and colour of a metal", "method": {"name": "r²SCAN", "program": "dft", "known_error": "In our tests on 21 metals, its reflectance near 633 nm missed the measured one by 4 percentage points in the median, but by 19 to 28 in copper, TiN and AuAl₂, and in an earlier test by 38 in VN."}, "notes": ["The spectrum is that of independent particles, without local fields or spin–orbit coupling. The free electrons' damping isn't calculated, but taken as 0.1 eV. The transitions between bands are smeared by 0.1 eV, and their lifetimes, which would smooth peaks and dips, are left out.", "A reflectance is a flat surface's at normal incidence, and the colour is that of its mirror reflection in daylight. They and ε are means over polarisations. The film is free-standing and has that mean ε, and the sunlight is AM1.5G. The sphere is far smaller than the wavelength, and a value for a range is a mean over photon energy.", "These are the figures of the magnetic order that is given, and can change much with that order. The plasma energy and colour can be far off if the moments are false.", "The lowest plasmon is taken as the first energy at which ε₁ rises through zero with an ε₂ under 2, or under 5 if that zero is sharp. The strongest peak of energy loss can lie far higher. Over 8 eV ε₁ often grazes zero, so the plasmon can be many eV wide, and another zero could have counted. Its energy hasn't been tested against measurement.", "The remaining notes are on the crystal's structure and ground state.", "r²SCAN puts the magnetic metals Cr, Fe and Co too low in energy beside many of their compounds, so one that has been made can seem unstable, most of all where that element is among its competing phases.", "r²SCAN can give a metal moments that are too large, or that the real one lacks, and can choose the wrong order."], "values": {"unscreened_plasma_energy_of_free_electrons_eV": 4.74, "least_unscreened_plasma_energy_over_polarisations_eV": 4.65, "polarisation_of_plasmon_and_onset": "none, as they are those of the mean ε", "lowest_plasmon_eV": 15.56, "interband_onset_eV": null, "reflectance_percent": {"450 nm": 49, "550 nm": 44, "633 nm": 44, "650 nm": 44}, "permittivity_at_633_nm": {"ε1": 9.4, "ε2": 15}, "interband_ε2": {"0.5 eV": 19, "0.75 eV": 21, "1 eV": 19, "1.25 eV": 14, "1.5 eV": 12, "2 eV": 15, "3 eV": 19, "5 eV": 13}, "colour_CIELAB": {"L*": 73, "a*": 1, "b*": -5, "C*": 5}, "sunlight_absorbed_by_an_opaque_piece_percent": 50, "daylight_through_a_10_nm_film_percent": 27, "width_of_hyperbolic_range_eV": 0.0, "absorption_of_a_small_sphere_in_water_um2_per_um3": {"400 to 700 nm": 10, "700 to 1350 nm": 7.7}, "mean_interband_ε2_from_800_to_2500_nm": 17}, "structure": {"cell": {"a": 3.187, "c": 6.386}, "sites": [["Hf", "1a", 0, 0, 0], ["Zr", "1b", 0, 0, 0.5], ["Co", "2h", 0.5, 0.5, 0.2452]], "relaxed_in": "r²SCAN", "starting_structure": "a calculated one from the Alexandria database"}, "ground_state": {"method": "r²SCAN", "program": "dft", "energy_above_hull_meV_per_atom": 2, "magnetic_order": "ferromagnetic"}, "notes_on_the_results": {"notes": ["The free electrons' plasma energy is 4.74 eV (4.8 across c and 4.6 along c). The mean ε₁ first rises through zero at 1.32 eV, but with an ε₂ of 14 that is too damped to count as a plasmon. The lowest zero that is sharp, or has little loss, is the plasmon at 15.56 eV.", "Up to 8 eV, the mean ε₂ of the transitions between bands has a local peak of 20 at 2.8 eV. It is already over 1 at 0.3 eV, the lowest energy that is looked at, so no onset is given. A clear window, in which it stays under 1 just above the plasmon, is looked for only where the plasmon lies under 5 eV.", "Between 0.5 and 5 eV, a small sphere of it in water absorbs with its most prominent peak at 1.38 eV, where its cross-section for each volume is 9.8 μm² per μm³ and ε is 1.7 + 13i for the polarisation that absorbs most. By 5 eV that cross-section has risen further, to 42. The sphere's plasmon needs ε₁ near −3.5 and a small ε₂.", "From 4.10 eV to 4.16 eV, ε₁ is negative for one polarisation and positive for another. But to count as hyperbolic it has to be larger in size than ε₂ in both, and no such range is 0.05 eV wide. Within that stretch it comes nearest at 4.13 eV, where ε is 0.55 + 17i across c and −0.50 + 17i along c."]}, "run_times": {"this_property": ["r²SCAN single point with independent-particle optics (4 atoms, 3,468 k-points, 1,734-point k-mesh for the optics, 80 bands, k·p interpolation between the k-points, spin-polarised): 3.9 min on 4 vCPUs (Intel Xeon)."]}}